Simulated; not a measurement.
{"formula": "Mg(AsF6)2", "space_group": "P-1", "property": "Seebeck coefficient against doping and temperature", "of": {"carriers": "holes"}, "method": {"name": "Boltzmann equation at a constant relaxation time, on HSE06's bands with spin–orbit coupling, as our own script fitted them to its levels and r²SCAN's", "program": "The DFT code and BoltzTraP2 26.3.1", "known_error": "In our only tests with gaps over 1 eV in r²SCAN, on three oxides and TiCoSb, whose gaps reach 2.2 eV, it fell short of all 14 measured coefficients, typically by a third."}, "notes": ["BoltzTraP2 interpolated the bands from 200 k-points that symmetry leaves distinct, and misses further points near the edges by about 1 meV.", "Each mass is that of one parabolic band with as many holes and the same conductivity or Seebeck coefficient.", "The values without an axis are for grains of all orientations side by side. In so low a symmetry the axes are the conductivity's principal ones, which are found anew at each doping and temperature.", "While one sign of carrier conducts, the coefficient depends on how the relaxation time changes with energy, and not on its length. The second set of values has scattering in proportion to the density of states, which in doped crystals missed measurements by more, nearly always falling short, and sometimes had the wrong sign.", "Doping only moves the Fermi level in the static crystal's bands, which is crude at 10²¹ per cm³. Phonon drag and polarons are left out, and whether the crystal can be so doped or so heated isn't calculated.", "The remaining notes are on the crystal's structure and ground state.", "The gap of a halide in r²SCAN+rVV10 is typically 25 to 35% too narrow, by our tests."], "caution": "Some of these results are doubtful; see the notes after them.", "values": {"net_doping_per_cm3": [1e+18, 1e+19, 1e+20, 1e+21], "seebeck_coefficient_microvolt_per_K": {"300 K": [849, 651, 453, 259], "600 K": [918, 719, 521, 323], "900 K": [946, 748, 550, 351]}, "seebeck_coefficient_with_scattering_by_density_of_states_microvolt_per_K": {"300 K": [780, 581, 384, 194], "600 K": [890, 692, 494, 299], "900 K": [955, 757, 559, 362]}, "seebeck_coefficient_by_axis_microvolt_per_K": {"best conducting": {"300 K": [851, 653, 455, 261], "600 K": [911, 713, 514, 316], "900 K": [934, 736, 537, 338]}, "second": {"300 K": [848, 650, 452, 259], "600 K": [930, 732, 534, 336], "900 K": [963, 765, 567, 369]}, "third": {"300 K": [845, 647, 449, 255], "600 K": [916, 718, 520, 322], "900 K": [950, 752, 554, 356]}}, "conductivity_over_relaxation_time_1e18_per_ohm_m_s": {"300 K": [0.001, 0.01, 0.1, 0.94], "600 K": [0.00061, 0.0061, 0.061, 0.59], "900 K": [0.00046, 0.0046, 0.046, 0.45]}, "conductivity_over_relaxation_time_by_axis_1e18_per_ohm_m_s": {"best conducting": {"300 K": [0.0016, 0.016, 0.16, 1.5], "600 K": [0.00094, 0.0094, 0.094, 0.92], "900 K": [0.00068, 0.0068, 0.067, 0.66]}, "second": {"300 K": [0.00086, 0.0086, 0.086, 0.8], "600 K": [0.00055, 0.0055, 0.054, 0.53], "900 K": [0.00044, 0.0044, 0.044, 0.43]}, "third": {"300 K": [0.00057, 0.0057, 0.056, 0.53], "600 K": [0.00033, 0.0033, 0.033, 0.32], "900 K": [0.00025, 0.0025, 0.025, 0.25]}}, "fermi_level_below_the_valence_band_top_eV": {"300 K": [-0.2, -0.14, -0.08, -0.02], "600 K": [-0.46, -0.34, -0.22, -0.1], "900 K": [-0.73, -0.56, -0.38, -0.2]}, "conductivity_mass_in_electron_masses": {"300 K": [28, 28, 28, 30], "600 K": [46, 46, 46, 48], "900 K": [62, 62, 62, 63]}, "seebeck_mass_in_electron_masses": {"300 K": [16, 16, 16, 16], "600 K": [13, 13, 13, 13], "900 K": [11, 11, 11, 11]}, "highest_power_factor_over_relaxation_time_1e10_W_per_m_K2_s": {"300 K": 6.3, "600 K": 6.2, "900 K": 5.5}, "doping_at_that_power_factor_per_cm3": {"300 K": 1e+21, "600 K": 1e+21, "900 K": 1e+21}, "seebeck_coefficient_at_that_power_factor_microvolt_per_K": {"300 K": 259, "600 K": 323, "900 K": 351}, "gap_of_these_bands_eV": 7.73}, "structure": {"cell": {"a": 4.818, "b": 5.165, "c": 8.346, "alpha": 74.37, "beta": 89.49, "gamma": 62.41}, "sites": [["Mg", "1a", 0, 0, 0], ["As", "2i", 0.2638, 0.5054, 0.7395], ["F", "2i", 0.0197, 0.2743, 0.427], ["F", "2i", 0.0168, 0.7229, 0.8689], ["F", "2i", 0.0825, 0.2668, 0.8056], ["F", "2i", 0.4407, 0.7292, 0.7091], ["F", "2i", 0.4651, 0.7361, 0.0679], ["F", "2i", 0.4865, 0.7393, 0.3595]], "relaxed_in": "r²SCAN+rVV10", "starting_structure": "a guess, made by putting other elements into another crystal's structure, and relaxing or resizing it with learned potentials"}, "ground_state": {"method": "r²SCAN+rVV10", "program": "dft", "energy_above_hull_meV_per_atom": 0, "magnetic_order": "none"}, "notes_on_the_results": {"notes": ["The holes are so heavy that they may hop rather than move in bands, which the calculation assumes.", "The bands are r²SCAN's, corrected by a fit to HSE06's own levels at 44 k-points. Near the edges the fit misses a point that is left out of it by about 3 meV, on average.", "The bands have a gap of 7.73 eV, against a gap of 6.13 eV in r²SCAN with spin–orbit coupling.", "Within 0.3 eV of their top, the valence bands have maxima at the zone-boundary point k = (0, 0, 0.5) (one valley), at the zone-boundary point k = (0, 0, 0.5) (one valley, 0.05 eV lower), at Γ (one valley, 0.08 eV lower), at Γ (one valley, 0.13 eV lower) and further off at other points. Here k is in the reciprocal axes of the conventional cell. Valleys with a barrier of under 15 meV between them count as one.", "The highest power factor is sought among the dopings of 10¹⁷ to 10²¹ per cm³ that give the coefficient the carriers' own sign, and leave the Fermi level within 0.5 eV of the gap. At 300, 600 and 900 K it is still rising at one of those limits."]}, "run_times": {"this_property": ["r²SCAN single point (15 atoms, 60 k-points): 10 s on 4 vCPUs (AMD EPYC).", "r²SCAN single point (15 atoms, 224 k-points): 8 s on 16 vCPUs (AMD EPYC).", "r²SCAN single point with band energies (15 atoms, 60 k-points, bands at 193 k-points): 15 s on 16 vCPUs (AMD EPYC).", "r²SCAN single point with band energies (15 atoms, 60 k-points, bands at 22 k-points): 10 s on 4 vCPUs (AMD EPYC).", "r²SCAN+SOC single point with band energies, 4 runs (15 atoms, 60 k-points): from 12 s (bands at 14 k-points) to 36 s (bands at 114 k-points) on 16 vCPUs (AMD EPYC), summing to 88 s.", "Gaussian-process model of a hybrid's correction to the bands, 3 runs: 2 to 3 s each on 4 vCPUs (AMD EPYC), summing to 7 s.", "HSE06+SOC single point with band energies, 2 runs (15 atoms, 24 k-points, light settings): 67 s (bands at 18 k-points) and 68 s (bands at 12 k-points) on 16 vCPUs (AMD EPYC).", "BoltzTraP2, band interpolation and Boltzmann transport (15 atoms, 18 bands, 200 irreducible k-points): 9 s on 4 vCPUs (AMD EPYC).", "BoltzTraP2, band interpolation and search for valleys (15 atoms, 18 bands, 200 irreducible k-points): 2 s on 4 vCPUs (AMD EPYC).", "Together these used 68 vCPU-minutes."]}}